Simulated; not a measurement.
{"formula": "BaSnGe3O9", "space_group": "P-6c2", "property": "orbital make-up of the electronic states", "method": {"name": "r²SCAN, with Löwdin's projections of the states", "program": "our DFT code", "known_error": "In our tests on 61 crystals, our DFT code and VASP agreed within 0.05 eV on a centre and 1 point on a share nine times in ten, but another choice of orbitals often changes a share by 10 to 60% of itself, and typically moves a centre by 0.1 eV, or by 0.3 for an early metal's d and 0.7 for a metal's p."}, "notes": ["Our DFT code projects the states on free atoms' orbitals, made orthogonal by Löwdin's method, and our own script averages over energy, so counts and shares are approximate.", "A shell's centre is the mean energy of the middle 80% of its filled states, over all its element's atoms, and its marks are the means around their 10% and 90% points. Its count includes its share of the bonds, so a formally empty shell has one too.", "What a shell has below the lowest energy that is counted, as in the 2s bands of N, O and F, is left out, so its count can be short.", "Energies are from the valence-band top, and states are counted down to −12 eV, or −17 for Ba 5p, Sn 5s and Ge 4s. A shell may have gaps between its marks, so its centre is a mean and needn't be a level. Weight in a distant band can pull a mark far out, and the centre too.", "The shares of the highest filled and the lowest empty state are means over any states that are degenerate with them. Those within 0.3 eV can differ, since a flatter band nearby can outweigh that state.", "The empty d shell of Ba is projected on for the shares, and not for the counts.", "The d shell of Ba is wide enough to take in part of the neighbours' states, so its weight in the filled states can be too high.", "These states are calculated without spin–orbit coupling, which would split Ba 5p and Sn 5p.", "The remaining notes are on the crystal's structure and ground state.", "The gap in r²SCAN is typically 20 to 30% too narrow, by our tests."], "caution": "Some of these results are doubtful; see the notes after them.", "structure": {"cell": {"a": 6.927, "c": 10.302}, "sites": [["Ba", "2a", 0, 0, 0], ["Sn", "2c", "1/3", "2/3", 0], ["Ge", "6k", 0.4453, 0.0389, 0.25], ["O", "6k", 0.3979, 0.268, 0.25], ["O", "12l", 0.0989, 0.4092, 0.1091]], "relaxed_in": "r²SCAN", "starting_structure": "a measured one from the Crystallography Open Database"}, "values": {"filled_shells": {"Ba 5p": {"electrons_per_atom": 5.9, "centre_eV": -10.18, "lower_mark_eV": -10.3, "upper_mark_eV": -9.8}, "Sn 5s": {"electrons_per_atom": 0.6, "centre_eV": -6.37, "lower_mark_eV": -8.2, "upper_mark_eV": -3.8}, "Sn 5p": {"electrons_per_atom": 0.9, "centre_eV": -3.67, "lower_mark_eV": -6.0, "upper_mark_eV": -1.9}, "Ge 4s": {"electrons_per_atom": 0.5, "centre_eV": -7.11, "lower_mark_eV": -9.4, "upper_mark_eV": -4.4}, "Ge 4p": {"electrons_per_atom": 1.0, "centre_eV": -3.8, "lower_mark_eV": -5.9, "upper_mark_eV": -1.8}, "O 2p": {"electrons_per_atom": 5.1, "centre_eV": -2.03, "lower_mark_eV": -5.6, "upper_mark_eV": -0.4}}, "shares_within_0.3_eV_of_the_valence_band_top_percent": {"O 2p": 98, "the rest": 1}, "shares_within_0.3_eV_of_the_conduction_band_bottom_percent": {"Ge 4s": 21, "O 2p": 13, "Sn 5s": 12, "Ba 5d": 1, "Ge 4p": 1, "the rest": 52}, "shares_of_the_highest_filled_state_percent": {"O 2p": 99, "the rest": 1}, "shares_of_the_lowest_empty_state_percent": {"Ge 4s": 21, "Sn 5s": 12, "O 2p": 11, "Ba 5d": 1, "the rest": 56}}, "ground_state": {"method": "r²SCAN", "program": "our DFT code", "energy_above_hull_meV_per_atom": 7, "magnetic_order": "none"}, "notes_on_the_results": {"notes": ["The highest energy at which Ba 5p holds most of the states is −10.07 eV, and the next band begins 1.55 eV above that.", "The rest of the states lies in shells that aren't named, such as most elements' outer s, or in no orbital, as between the atoms. At the conduction-band bottom it is so large that the named shells are a poor description. Most metals' empty p shells aren't projected on, so their neighbours' counts and shares take in part of that weight."]}, "run_times": {"this_property": ["Our DFT code, r²SCAN single point with density of states, 2 runs (28 atoms, 75 k-points, 600-point k-mesh for the density of states): 52 to 58 s each on 16 vCPUs (AMD EPYC).", "Of these, the runs added for the analysis of the shells (methods run: r²SCAN) used 14 vCPU-minutes.", "Of these, the runs added for the analysis of the band edges (methods run: r²SCAN) used 15 vCPU-minutes.", "A calculation may also rest on runs that weren't added for it."]}}